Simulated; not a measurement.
{"series": "Ions by the loss of Br from RuCl₄₋ₙBrₙ, in the gas", "what_changes": "the number of Cl ligands that Br replaces, n", "about": "These values are gathered from the members' own records, and the series may have further members that aren't given here. A pair of members is compared in the methods that have both. The methods disagree on it if two put it in opposite orders, each by more than any stated margin, and it's otherwise too close to tell if one is within that margin. Signs are counted likewise. A percentage is null where the mean size is within the margin. Agreement between methods doesn't show that they're right.", "quantities": [{"quantity": "the threshold at 0 K of dissociative attachment, with the electron on what is lost, in eV", "methods_and_checks": ["A threshold is the least energy that an electron has to bring for the parts at rest, with no barrier or resonance calculated, and a negative one means that the step gives out energy. Single points in PySCF, in a triple-zeta basis with diffuse functions (quadruple zeta for CCSD(T)), on ωB97X-D3(BJ) structures, with a shared spin–orbit shift and, unless the value is vertical, zero-point energy. A member may never have been made. Each ion has the lowest form that any start reached. Other isomers weren't searched for, and may lie lower. Thresholds of attachment aren't checked against measurements."], "members": [{"member": "e⁻ + RuCl3Br → RuCl3 + Br⁻", "note": "The methods disagree on the spin of RuCl3Br: the quintet is lower in r²SCAN-D4, by up to 0.02 eV. The relaxed RuCl3Br is taken as the singlet in every method.", "ωB97M-V": -1.41, "PBE0-D3(BJ)": -1.28, "r²SCAN-D4": -1.17, "B2GP-PLYP-D3(BJ)": -1.0, "CCSD(T)": -1.32}, {"member": "e⁻ + RuCl2Br2 → RuCl2Br + Br⁻", "ωB97M-V": -1.43, "PBE0-D3(BJ)": -1.29, "r²SCAN-D4": -1.18, "B2GP-PLYP-D3(BJ)": -0.98, "CCSD(T)": -1.34}, {"member": "e⁻ + RuClBr3 → RuClBr2 + Br⁻", "ωB97M-V": -1.39, "PBE0-D3(BJ)": -1.25, "r²SCAN-D4": -1.13, "B2GP-PLYP-D3(BJ)": -0.89, "CCSD(T)": -1.28}, {"member": "e⁻ + RuBr4 → RuBr3 + Br⁻", "ωB97M-V": -1.35, "PBE0-D3(BJ)": -1.21, "r²SCAN-D4": -1.09, "B2GP-PLYP-D3(BJ)": -0.8, "CCSD(T)": -1.23}], "agreement": {"margin": 0.05, "all methods": {"on_each_member's_sign": {"agree": 4, "disagree": 0}, "on_each_pair's_order": {"agree": 2, "disagree": 0, "too_close_to_tell": 4}}, "PBE0-D3(BJ) against ωB97M-V": {"on_each_member's_sign": {"agree": 4, "disagree": 0}, "on_each_pair's_order": {"agree": 2, "disagree": 0, "too_close_to_tell": 4}, "mean_difference": 0.137, "mean_absolute_difference_as_percent_of_the_mean_size": 9.9, "mean_absolute_difference_in_changes_between_members_as_percent_of_their_mean_size": null}, "r²SCAN-D4 against ωB97M-V": {"on_each_member's_sign": {"agree": 4, "disagree": 0}, "on_each_pair's_order": {"agree": 2, "disagree": 0, "too_close_to_tell": 4}, "mean_difference": 0.253, "mean_absolute_difference_as_percent_of_the_mean_size": 18.1, "mean_absolute_difference_in_changes_between_members_as_percent_of_their_mean_size": null}, "B2GP-PLYP-D3(BJ) against ωB97M-V": {"on_each_member's_sign": {"agree": 4, "disagree": 0}, "on_each_pair's_order": {"agree": 2, "disagree": 0, "too_close_to_tell": 4}, "mean_difference": 0.477, "mean_absolute_difference_as_percent_of_the_mean_size": 34.2, "mean_absolute_difference_in_changes_between_members_as_percent_of_their_mean_size": null}, "CCSD(T) against ωB97M-V": {"on_each_member's_sign": {"agree": 4, "disagree": 0}, "on_each_pair's_order": {"agree": 2, "disagree": 0, "too_close_to_tell": 4}, "mean_difference": 0.102, "mean_absolute_difference_as_percent_of_the_mean_size": 7.3, "mean_absolute_difference_in_changes_between_members_as_percent_of_their_mean_size": null}}}, {"quantity": "the threshold at 0 K of dissociative ionisation, in eV", "methods_and_checks": ["A threshold is the least energy that an electron has to bring for the parts at rest, with no barrier or resonance calculated, and a negative one means that the step gives out energy. Single points in PySCF, in a triple-zeta basis with diffuse functions (quadruple zeta for CCSD(T)), on ωB97X-D3(BJ) structures, with a shared spin–orbit shift and, unless the value is vertical, zero-point energy. A member may never have been made. Each ion has the lowest form that any start reached. Other isomers weren't searched for, and may lie lower. The check that follows covers only the members that are marked as within it. On 16 measured thresholds of dissociative ionisation (of halomethanes, three hydrides and three carbonyls), ωB97M-V is off by a mean of 0.25 eV (2.1%), which passes the limit of 3% that was set beforehand, as do its trends."], "members": [{"member": "e⁻ + RuCl3Br → RuCl3⁺ + Br + 2 e⁻", "note": "The methods disagree on the spin of RuCl3Br: the quintet is lower in r²SCAN-D4, by up to 0.02 eV. The relaxed RuCl3Br is taken as the singlet in every method.", "ωB97M-V": 11.52, "PBE0-D3(BJ)": 11.47, "r²SCAN-D4": 11.41, "B2GP-PLYP-D3(BJ)": 11.53, "CCSD(T)": 11.45}, {"member": "e⁻ + RuCl2Br2 → RuCl2Br⁺ + Br + 2 e⁻", "note": "The quintet of RuCl2Br⁺ lies too close to its triplet to be sure of its spin.", "ωB97M-V": 11.39, "PBE0-D3(BJ)": 11.32, "r²SCAN-D4": 11.26, "B2GP-PLYP-D3(BJ)": 11.39, "CCSD(T)": 11.3}, {"member": "e⁻ + RuClBr3 → RuClBr2⁺ + Br + 2 e⁻", "note": "The quintet of RuClBr2⁺ lies too close to its triplet to be sure of its spin.", "ωB97M-V": 11.27, "PBE0-D3(BJ)": 11.18, "r²SCAN-D4": 11.13, "B2GP-PLYP-D3(BJ)": 11.28, "CCSD(T)": 11.17}, {"member": "e⁻ + RuBr4 → RuBr3⁺ + Br + 2 e⁻", "note": "The methods disagree on the spin of RuBr3⁺: the quintet is lower in PBE0-D3(BJ), by up to 0.02 eV. The relaxed RuBr3⁺ is taken as the triplet in every method.", "ωB97M-V": 11.18, "PBE0-D3(BJ)": 11.12, "r²SCAN-D4": 11.09, "B2GP-PLYP-D3(BJ)": 11.26, "CCSD(T)": 11.13}], "agreement": {"margin": 0.05, "all methods": {"on_each_member's_sign": {"agree": 4, "disagree": 0}, "on_each_pair's_order": {"agree": 5, "disagree": 0, "too_close_to_tell": 1}}, "PBE0-D3(BJ) against ωB97M-V": {"on_each_member's_sign": {"agree": 4, "disagree": 0}, "on_each_pair's_order": {"agree": 6, "disagree": 0}, "mean_difference": -0.0675, "mean_absolute_difference_as_percent_of_the_mean_size": 0.6, "mean_absolute_difference_in_changes_between_members_as_percent_of_their_mean_size": 11.4}, "r²SCAN-D4 against ωB97M-V": {"on_each_member's_sign": {"agree": 4, "disagree": 0}, "on_each_pair's_order": {"agree": 5, "disagree": 0, "too_close_to_tell": 1}, "mean_difference": -0.117, "mean_absolute_difference_as_percent_of_the_mean_size": 1.0, "mean_absolute_difference_in_changes_between_members_as_percent_of_their_mean_size": 14.9}, "B2GP-PLYP-D3(BJ) against ωB97M-V": {"on_each_member's_sign": {"agree": 4, "disagree": 0}, "on_each_pair's_order": {"agree": 5, "disagree": 0, "too_close_to_tell": 1}, "mean_difference": 0.025, "mean_absolute_difference_as_percent_of_the_mean_size": 0.2, "mean_absolute_difference_in_changes_between_members_as_percent_of_their_mean_size": 21.1}, "CCSD(T) against ωB97M-V": {"on_each_member's_sign": {"agree": 4, "disagree": 0}, "on_each_pair's_order": {"agree": 5, "disagree": 0, "too_close_to_tell": 1}, "mean_difference": -0.0775, "mean_absolute_difference_as_percent_of_the_mean_size": 0.7, "mean_absolute_difference_in_changes_between_members_as_percent_of_their_mean_size": 14.9}}}, {"quantity": "the threshold at 0 K of dissociative attachment, with the electron on what remains, in eV", "methods_and_checks": ["A threshold is the least energy that an electron has to bring for the parts at rest, with no barrier or resonance calculated, and a negative one means that the step gives out energy. Single points in PySCF, in a triple-zeta basis with diffuse functions (quadruple zeta for CCSD(T)), on ωB97X-D3(BJ) structures, with a shared spin–orbit shift and, unless the value is vertical, zero-point energy. A member may never have been made. Each ion has the lowest form that any start reached. Other isomers weren't searched for, and may lie lower. Thresholds of attachment aren't checked against measurements."], "members": [{"member": "e⁻ + RuCl3Br → RuCl3⁻ + Br", "note": "The methods disagree on the spin of RuCl3Br: the quintet is lower in r²SCAN-D4, by up to 0.02 eV. The relaxed RuCl3Br is taken as the singlet in every method. CCSD(T) is unsure, since its triples move it by 0.85 eV for this value.", "ωB97M-V": -2.04, "PBE0-D3(BJ)": -1.6, "r²SCAN-D4": -1.22, "B2GP-PLYP-D3(BJ)": -1.43, "CCSD(T)": -1.88}, {"member": "e⁻ + RuCl2Br2 → RuCl2Br⁻ + Br", "note": "CCSD(T) is unsure, since its triples move it by 0.86 eV for this value.", "ωB97M-V": -2.05, "PBE0-D3(BJ)": -1.6, "r²SCAN-D4": -1.22, "B2GP-PLYP-D3(BJ)": -1.37, "CCSD(T)": -1.87}, {"member": "e⁻ + RuClBr3 → RuClBr2⁻ + Br", "note": "CCSD(T) is unsure, since its triples move it by 0.87 eV for this value.", "ωB97M-V": -2.06, "PBE0-D3(BJ)": -1.6, "r²SCAN-D4": -1.21, "B2GP-PLYP-D3(BJ)": -1.3, "CCSD(T)": -1.85}, {"member": "e⁻ + RuBr4 → RuBr3⁻ + Br", "note": "CCSD(T) is unsure, since its triples move it by 0.88 eV for this value.", "ωB97M-V": -2.07, "PBE0-D3(BJ)": -1.6, "r²SCAN-D4": -1.21, "B2GP-PLYP-D3(BJ)": -1.23, "CCSD(T)": -1.82}], "agreement": {"margin": 0.05, "all methods": {"on_each_member's_sign": {"agree": 4, "disagree": 0}, "on_each_pair's_order": {"agree": 0, "disagree": 0, "too_close_to_tell": 6}}, "PBE0-D3(BJ) against ωB97M-V": {"on_each_member's_sign": {"agree": 4, "disagree": 0}, "on_each_pair's_order": {"agree": 0, "disagree": 0, "too_close_to_tell": 6}, "mean_difference": 0.455, "mean_absolute_difference_as_percent_of_the_mean_size": 22.1, "mean_absolute_difference_in_changes_between_members_as_percent_of_their_mean_size": null}, "r²SCAN-D4 against ωB97M-V": {"on_each_member's_sign": {"agree": 4, "disagree": 0}, "on_each_pair's_order": {"agree": 0, "disagree": 0, "too_close_to_tell": 6}, "mean_difference": 0.84, "mean_absolute_difference_as_percent_of_the_mean_size": 40.9, "mean_absolute_difference_in_changes_between_members_as_percent_of_their_mean_size": null}, "B2GP-PLYP-D3(BJ) against ωB97M-V": {"on_each_member's_sign": {"agree": 4, "disagree": 0}, "on_each_pair's_order": {"agree": 0, "disagree": 0, "too_close_to_tell": 6}, "mean_difference": 0.722, "mean_absolute_difference_as_percent_of_the_mean_size": 35.2, "mean_absolute_difference_in_changes_between_members_as_percent_of_their_mean_size": null}, "CCSD(T) against ωB97M-V": {"on_each_member's_sign": {"agree": 4, "disagree": 0}, "on_each_pair's_order": {"agree": 0, "disagree": 0, "too_close_to_tell": 6}, "mean_difference": 0.2, "mean_absolute_difference_as_percent_of_the_mean_size": 9.7, "mean_absolute_difference_in_changes_between_members_as_percent_of_their_mean_size": null}}}]}